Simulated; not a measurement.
{"formula": "CaRu2Ge2", "space_group": "I4/mmm", "property": "phonon-limited electrical resistivity", "method": {"name": "Harmonic phonons and their coupling to the electrons by linear response in r²SCAN, without spin–orbit coupling, and then the Boltzmann equation, whose result our own script scales to the converged plasma energy", "program": "dft", "known_error": "In our tests it gave 0.35 to 1.6 times the measured resistivities of 37 compounds, and typically 0.85 times."}, "notes": ["The mesh of phonons stands for a supercell 12 Å wide. The electrons' smearing of 0.4 eV, with which the phonons were calculated, can hide a weak charge-density wave. For the sums over the Fermi surface, the phonons and their coupling were interpolated onto a much denser mesh.", "The resistivity that is given without an axis is the inverse of the conductivity's mean over directions, the mean free path is a mean too, and the plasma energy a root mean square.", "In our tests on 20 superconductors, λ in r²SCAN was typically 1.5 times the value inferred from experiment."], "caution": "Some of these results are doubtful; see the notes after them.", "values": {"resistivity_300K_microohm_cm": 26, "resistivity_by_axis_300K_microohm_cm": {"a": 22, "c": 43}, "resistivity_rise_300K_percent_per_K": 0.36, "resistivity_77K_microohm_cm": 4.2, "resistivity_of_8nm_wire_along_best_of_three_axes_300K_microohm_cm": 41, "current_weighted_mean_free_path_300K_nm": 9.9, "drude_lifetime_300K_fs": 21, "electronic_thermal_conductivity_by_wiedemann_franz_300K_W_per_m_K": 28, "plasma_energy_eV": 3.0, "plasma_energy_by_axis_eV": {"a": 3.3, "c": 2.2}, "root_mean_square_fermi_speed_1e6_m_per_s": 0.43, "states_of_both_spins_at_fermi_level_per_eV_per_atom": 0.33, "electron_phonon_coupling_lambda": 0.2, "transport_electron_phonon_coupling": 0.2, "phonon_energy_below_which_half_of_the_transport_coupling_lies_meV": 16, "phonon_energy_below_which_half_of_the_resistivity_at_77K_lies_meV": 12}, "structure": {"cell": {"a": 4.259, "c": 9.948}, "sites": [["Ca", "2a", 0, 0, 0], ["Ru", "4d", 0, 0.5, 0.25], ["Ge", "4e", 0, 0, 0.3662]], "relaxed_in": "r²SCAN", "starting_structure": "a calculated one from the Materials Project"}, "ground_state": {"method": "r²SCAN", "program": "dft", "energy_above_hull_meV_per_atom": 0, "magnetic_order": "none"}, "notes_on_the_results": {"notes": ["The density of states is averaged over much less than 0.1 eV, and a mean over that range differs from it.", "In μΩ cm, the resistivity is 1207 times the transport coupling, λ_tr, over the square of the plasma energy in eV, times 0.95 for how fully 300 K excites the phonons, and times 1.03 for the rest: the current favours the states that scatter least, and the bands change within kT of the Fermi level. The rise with temperature and the value at 77 K are by Ziman's formula, which at 77 K lay 10 to 80% above the full Boltzmann equation in our tests.", "The wire is a square one along a, the best of three directions at right angles, whose walls scatter every electron diffusely. Wires in other directions may differ: in our two tests on cubic metals, they gave up to 7% more in NiAl, and about twice as much in ReO₃.", "The mean free path isn't scaled to the converged plasma energy, and its convergence with the mesh for the Fermi surface wasn't checked. With an eighth of the points on the mesh for the Fermi surface, the resistivity comes out within 1%, and changes by up to 6% along single directions, and the wire's differs by 5%. That is usually mostly the coarser mesh's own error, and no error bar. The full mesh's density of states is within 3% of the converged one. The phonons' own mesh wasn't refined. At q = (0.5, 0, 0.5) in the reciprocal axes of the cell that is given, where a distortion would double the primitive cell, the phonons are merely interpolated, so an instability there could be missed.", "The remaining notes are on the crystal's structure and ground state.", "Learned potentials relaxed some other structures of this formula and put them higher, and DFT didn't calculate them, so one may still be lower."]}, "run_times": {"this_property": ["r²SCAN single point, 2 runs (5 atoms): 5 s (128 k-points) and 9 s (972 k-points) on 4 vCPUs (AMD EPYC).", "r²SCAN relaxation (5 atoms, 400 k-points, 2 steps): 7 s on 4 vCPUs (AMD EPYC).", "r²SCAN DFPT electron–phonon coupling with its ground state, Boltzmann resistivity and Eliashberg equations (5 atoms, 432 k-points, 16-point q-mesh, 8,192-point fine k- and q-mesh): 33 min on 16 vCPUs (AMD EPYC).", "Together these used 8.8 vCPU-hours."]}}